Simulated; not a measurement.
{"formula": "Ba5Se4Br", "space_group": "Immm", "property": "plasma frequency and Fermi velocity", "method": {"name": "r²SCAN+rVV10", "program": "The DFT code and BoltzTraP2 26.3.1", "known_error": "In our tests on 28 metals, its plasma frequencies missed the measured ones by 13% in the median and were mostly too high, most of all in the magnets Fe and FeSn, at 1.7 and 2.6 times the measured."}, "notes": ["BoltzTraP2 interpolated the bands from 268 irreducible k-points. The sums over the Fermi surface are at 300 K, without spin–orbit coupling. The plasma frequency is Drude's, unscreened. All electrons are taken to have one mean free path λ, which isn't calculated. Correlations that make electrons heavier are left out."], "structure": {"cell": {"a": 4.664, "b": 6.578, "c": 23.311}, "sites": [["Ba", "2a", 0, 0, 0], ["Ba", "4i", 0, 0, 0.1993], ["Ba", "4i", 0, 0, 0.3937], ["Se", "4j", 0.5, 0, 0.098], ["Se", "4j", 0.5, 0, 0.2998], ["Br", "2d", 0.5, 0, 0.5]], "relaxed_in": "r²SCAN+rVV10", "starting_structure": "a calculated one from the Alexandria database"}, "values": {"plasma_frequency_eV": 2.58, "rms_fermi_velocity_1e5_m_per_s": 5.98, "resistivity_times_mean_free_path_1e-16_ohm_m2": 44.9, "lowest_plasma_frequency_eV": 2.45, "highest_plasma_frequency_eV": 2.66, "resistivity_times_mean_free_path_along_best_axis_1e-16_ohm_m2": 41.2, "resistivity_times_mean_free_path_along_worst_axis_1e-16_ohm_m2": 51.8}, "ground_state": {"method": "r²SCAN+rVV10", "program": "dft", "energy_above_hull_meV_per_atom": 9, "magnetic_order": "none"}, "notes_on_the_results": {"notes": ["The plasma frequency is 2.66 eV along b, 2.63 along a and 2.45 along c, with a root mean square of 2.58. On their own k-mesh, these sums have 0.26 states per eV and atom at the Fermi level.", "The resistivity times λ is 41.2 × 10⁻¹⁶ Ω m² along b, 43.1 along a and 51.8 along c, with a harmonic mean of 44.9."]}, "run_times": {"this_property": ["r²SCAN+rVV10 single point with band energies, 5 runs (10 atoms, 120 k-points): from 6 s (bands at 48 k-points) to 40 s (bands at 320 k-points) on 16 vCPUs, summing to 82 s.", "BoltzTraP2, band interpolation and Boltzmann transport, 3 runs (10 atoms, 4 bands): from 3 s (48 irreducible k-points) to 4 s (268 irreducible k-points) on 4 vCPUs (Intel Xeon), summing to 10 s.", "Together these used 23 vCPU-minutes."]}}